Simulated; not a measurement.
{"formula": "ScHfNi4Ga2", "space_group": "P-6m2", "property": "orbital make-up of the electronic states", "method": {"name": "r²SCAN, with Löwdin's projections of the states", "program": "our DFT code", "known_error": "In our tests on 61 crystals, our DFT code and VASP agreed within 0.05 eV on a centre and 1 point on a share nine times in ten, but another choice of orbitals often changes a share by 10 to 60% of itself, and typically moves a centre by 0.1 eV, or by 0.3 for an early metal's d and 0.7 for a metal's p."}, "notes": ["Our DFT code projects the states on free atoms' orbitals, made orthogonal by Löwdin's method, and our own script averages over energy, so counts and shares are approximate.", "A shell's centre is the mean energy of the middle 80% of its filled states, over all its element's atoms, and its marks are the means around their 10% and 90% points. Its count includes its share of the bonds, so a formally empty shell has one too.", "Energies are from the Fermi level, and states are counted down to −12 eV, or −17 for Sc 3d, Hf 5d, Ga 4s and Ga 4p. A shell may have gaps between its marks, so its centre is a mean and needn't be a level. Weight in a distant band can pull a mark far out, and the centre too.", "Densities of states are of both spins, and are converged to about 5%, except beside narrow peaks and in dips. Those at the Fermi level are averaged over about 0.1 eV, so beside a steep edge they take in its tail.", "The rest of the states lies in shells that aren't named, such as most elements' outer s, or in no orbital, as between the atoms. Most metals' empty p shells aren't projected on, so their neighbours' counts and shares take in part of that weight.", "The d shell of Sc is wide enough to take in part of the neighbours' states, so its weight in the filled states and at the Fermi level can be too high.", "These states are calculated without spin–orbit coupling, which would split Hf 5d."], "values": {"filled_shells": {"Sc 3d": {"electrons_per_atom": 1.9, "centre_eV": -2.06, "lower_mark_eV": -5.3, "upper_mark_eV": -0.3}, "Hf 5d": {"electrons_per_atom": 3.0, "centre_eV": -2.64, "lower_mark_eV": -5.9, "upper_mark_eV": -0.4}, "Ni 3d": {"electrons_per_atom": 8.8, "centre_eV": -2.01, "lower_mark_eV": -3.3, "upper_mark_eV": -1.0}, "Ga 4s": {"electrons_per_atom": 1.2, "centre_eV": -7.19, "lower_mark_eV": -8.9, "upper_mark_eV": -2.9}, "Ga 4p": {"electrons_per_atom": 2.6, "centre_eV": -3.19, "lower_mark_eV": -5.7, "upper_mark_eV": -0.4}}, "states_at_the_fermi_level_per_eV_per_atom": 0.65, "mean_states_per_eV_per_atom_in_ranges_from_the_fermi_level": {"−1.5 to 0 eV": 1.22, "−0.3 to 0 eV": 0.69, "0 to 0.3 eV": 0.59, "0 to 1.5 eV": 0.48}, "shares_at_the_fermi_level_percent": {"Ni 3d": 32, "Ga 4p": 26, "Hf 5d": 14, "Sc 3d": 13, "Ga 4s": 1, "the rest": 14}, "states_at_the_fermi_level_per_eV_per_atom_of_its_element": {"Sc 3d": 0.65, "Hf 5d": 0.74, "Ni 3d": 0.42, "Ga 4s": 0.025, "Ga 4p": 0.67}}, "structure": {"cell": {"a": 4.04, "c": 8.031}, "sites": [["Sc", "1a", 0, 0, 0], ["Hf", "1d", "1/3", "2/3", 0.5], ["Ni", "2g", 0, 0, 0.3378], ["Ni", "2h", "1/3", "2/3", 0.1707], ["Ga", "2i", "2/3", "1/3", 0.246]], "relaxed_in": "r²SCAN", "starting_structure": "a calculated one from the Open Quantum Materials Database"}, "ground_state": {"method": "r²SCAN", "program": "our DFT code", "energy_above_hull_meV_per_atom": 10, "magnetic_order": "none"}, "notes_on_the_results": {"notes": ["Within 1.5 eV of the Fermi level the density of states, per eV and atom and averaged over about 0.1 eV, is highest (2.51) at −1.40 eV. It stays above half of that from −2.83 to −0.93 eV, which reaches beyond those 1.5 eV. Within 1.5 eV of the Fermi level it is lowest (0.24) at +0.55 eV."]}, "run_times": {"this_property": ["Our DFT code, r²SCAN single point with density of states (8 atoms, 500 k-points, 2,888-point k-mesh for the density of states): 80 s on 4 vCPUs (AMD EPYC)."]}}